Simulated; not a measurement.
{"material": "amorphous Co₈₃Nb₆Ta₆Zr₅", "nominal_atomic_percent": {"Co": 83.0, "Nb": 6.0, "Ta": 6.0, "Zr": 5.0}, "how_its_cells_were_made": "The learned potential PET-OMat-S 1.0 cooled 4 melts of about 100 atoms (starting temperature 1600 to 1900 K) at 13 to 39 K/ps, with its pressure corrected to DFT's, to 45% of their starting temperature, and then to 300 K in a few ps. VASP, in r²SCAN at one k-point, with collinear spin from a ferromagnetic start, then relaxed each glass's atoms and volume at 0 K. So fast a quench leaves more disorder than a real glass has, and the composition may really crystallise or unmix.", "cell": "Number 4 of 4. One cell's values scatter about the glass's.", "atoms_in_the_cell": {"Co": 84, "Nb": 6, "Ta": 6, "Zr": 5}, "structure": {"method": "A learned potential's quench, relaxed in r²SCAN by VASP.", "cubic_cell_side_angstrom": 10.733, "positions_angstrom": {"Co": [[9.75, 6.36, 8.49], [2.86, 4.99, 10.59], [7.18, 7.66, 6.05], [5.61, 6.48, 2.6], [3.32, 2.8, 0.84], [0.63, 7.72, 3.61], [5.91, 5.48, 6.39], [0.96, 7.22, 10.15], [0.14, 10.1, 2.47], [7.66, 4.97, 1.69], [2.23, 9.3, 4.11], [2.85, 2.42, 5.49], [4.64, 10.09, 0.37], [0.33, 2.45, 5.91], [3.28, 0.96, 9.46], [5.95, 0.01, 4.29], [9.77, 3.3, 1.03], [3.38, 8.95, 6.21], [8.07, 7.34, 2.13], [6.71, 6.41, 0.22], [9.9, 5.67, 2.95], [9.28, 10.55, 9.4], [3.14, 7.07, 3.16], [1.35, 6.37, 1.53], [8.03, 9.88, 5.57], [1.46, 5.37, 3.71], [8.57, 3.57, 3.25], [7.52, 1.24, 8.53], [0.95, 8.8, 6.31], [1.26, 4.14, 1.56], [9.49, 5.9, 0.58], [7.15, 1.77, 3.68], [3.75, 0.22, 4.95], [9.03, 7.99, 4.14], [3.99, 3.88, 6.98], [6.28, 3.13, 7.54], [0.37, 9.43, 0.04], [3.57, 4.94, 2.13], [9.98, 2.26, 9.14], [2.05, 8.62, 1.65], [3.23, 6.86, 9.1], [1.03, 1.89, 2.02], [3.58, 6.26, 6.88], [5.65, 9.64, 6.23], [8.27, 10.17, 3.29], [2.48, 3.24, 3.4], [4.91, 7.39, 5.01], [1.66, 4.62, 5.96], [5.22, 2.64, 5.13], [10.53, 4.33, 7.5], [8.16, 5.15, 7.02], [7.11, 2.72, 1.52], [8.25, 1.47, 0.08], [9.36, 1.39, 2.48], [5.68, 8.15, 9.75], [0.1, 3.32, 3.6], [6.97, 10.21, 10.23], [6.48, 8.66, 1.27], [9.61, 4.2, 5.26], [10.29, 9.79, 4.8], [3.86, 3.23, 9.25], [2.31, 4.85, 8.33], [7.05, 1.16, 6.21], [8.83, 10.03, 1.1], [6.64, 0.31, 1.74], [7.3, 6.91, 8.23], [1.93, 0.22, 6.79], [7.4, 9.54, 7.9], [6.65, 8.48, 3.83], [10.27, 7.92, 1.62], [8.82, 2.74, 7.1], [1.39, 2.49, 10.44], [1.21, 6.77, 7.64], [0.89, 0.4, 9.16], [10.46, 0.93, 0.4], [2.22, 7.04, 5.3], [9.23, 8.28, 6.99], [7.35, 3.45, 5.37], [5.28, 10.22, 8.65], [9.17, 1.45, 4.87], [0.15, 8.83, 8.51], [5.15, 7.81, 7.54], [5.38, 4.33, 0.81], [5.97, 4.03, 3.24]], "Nb": [[10.31, 6.43, 5.68], [1.24, 0.87, 4.23], [4.46, 9.26, 2.78], [4.03, 7.19, 0.67], [5.6, 1.74, 10.27], [1.69, 2.47, 7.9]], "Ta": [[4.49, 1.25, 7.23], [0.35, 4.68, 9.88], [2.33, 0.19, 0.9], [9.98, 0.32, 7.05], [4.05, 5.0, 4.63], [7.5, 5.84, 4.31]], "Zr": [[4.52, 1.7, 2.67], [5.27, 5.36, 8.97], [8.65, 8.05, 10.09], [2.82, 9.25, 8.92], [8.05, 4.13, 9.66]]}}, "density": {"method": "The volume that VASP's r²SCAN gave after the learned potential's quench.", "known_error": "Against 31 measured amorphous metals it was 3% high on average, and its root-mean-square error in a change was 9%.", "g_per_cm3": 9.47}}